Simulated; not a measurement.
{"formula": "Li4OsH6", "space_group": "R-3c", "property": "effective masses", "method": {"name": "r²SCAN without spin–orbit coupling or phonons, as the bare bands' conductivity masses, averaged over each edge's carriers at 300 K", "program": "The DFT code and BoltzTraP2 26.3.1"}, "notes": ["A carrier's mass is the harmonic mean over directions.", "The distance to the next band is the least at one k-point, among the states within 0.1 eV of the edge.", "Spin–orbit coupling on its heavy atoms can change the masses markedly.", "Spin–orbit coupling splits a degenerate valence top, and can make the holes' density-of-states mass lighter.", "The remaining notes are on the crystal's structure and ground state.", "The gap in r²SCAN is typically 20 to 30% too narrow, by our tests.", "With spin–orbit coupling a gap in r²SCAN is usually too narrow, so it needn't be nearer the real one than the gap without."], "caution": "Some of these results are doubtful; see the notes after them.", "values": {"electron_mass_mₑ": 0.78, "electron_masses_by_direction_mₑ": {"in the ab plane": 0.78, "along c": 0.79}, "electron_density_of_states_mass_mₑ": 1.9, "effective_density_of_conduction_states_at_300_K_per_cm3": 6.7e+19, "conduction_bottom_at": "Γ", "distance_to_the_next_conduction_band_eV": 0.0, "hole_mass_mₑ": 6.3, "hole_masses_by_direction_mₑ": {"in the ab plane": 6.2, "along c": 6.6}, "hole_density_of_states_mass_mₑ": 9.9, "effective_density_of_valence_states_at_300_K_per_cm3": 7.8e+20, "valence_top_at": "Γ", "distance_to_the_next_valence_band_eV": 0.0}, "structure": {"cell": {"a": 8.201, "c": 10.082}, "sites": [["Li", "6a", 0, 0, 0.25], ["Li", "18e", 0.4022, 0, 0.25], ["Os", "6b", 0, 0, 0], ["H", "36f", 0.0461, 0.1892, 0.4015]], "relaxed_in": "r²SCAN", "starting_structure": "a calculated one from the Materials Project"}, "ground_state": {"method": "r²SCAN", "program": "dft", "energy_above_hull_meV_per_atom": 0, "magnetic_order": "none"}, "notes_on_the_results": {"notes": ["Two bands meet at the conduction bottom.", "Two bands meet at the valence top."], "on_the_method": {"known_error": "We have no test on bands as narrow as its holes', whose masses depend strongly on the functional, and whose real carriers often hop as small polarons."}}, "run_times": {"this_property": ["r²SCAN single point with band energies (22 atoms, 54 k-points, bands at 35 k-points): 9 s on 4 vCPUs (AMD EPYC).", "r²SCAN single point with band energies, 5 runs (22 atoms, 54 k-points): from 6 s (bands at 320 k-points) to 14 s (bands at 197 k-points) on 16 vCPUs, summing to 40 s.", "BoltzTraP2, band interpolation and Boltzmann transport (22 atoms, 8 bands, 672 irreducible k-points): 21 s on 4 vCPUs (AMD EPYC).", "Together these used 13 vCPU-minutes."]}}